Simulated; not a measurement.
{"formula": "PbBiO2Cl", "space_group": "Cmcm", "property": "band gap", "method": {"name": "HSE06, without phonons or spin–orbit coupling, but for the values that name the coupling", "program": "dft", "known_error": "In our tests on ten halides of Tl or Pb, HSE06 without spin–orbit coupling missed the measured gap by 0.3 eV on average, either way."}, "notes": ["HSE06's band edges were sought on its k-mesh, at points where the ground state's bands lie at or near their edges, and where its own levels pointed to a narrower gap. So a place that symmetry doesn't fix is usually taken from those bands, and is only rough.", "The change that spin–orbit coupling makes to the gap is from HSE06 made self-consistent with it.", "In our tests on five halides of Tl or Pb, HSE06's gap with the coupling was 0.4 to 1.0 eV narrower than the measured one.", "Coordinates of k are in the reciprocal axes of the conventional cell."], "structure": {"cell": {"a": 5.649, "b": 12.501, "c": 5.592}, "sites": [["Pb", "4c", 0, 0.1064, 0.25], ["Bi", "4c", 0, 0.4118, 0.25], ["O", "8e", 0.2634, 0, 0], ["Cl", "4c", 0, 0.7549, 0.25]], "relaxed_in": "r²SCAN", "starting_structure": "a measured one from the Crystallography Open Database"}, "values": {"band_gap_eV": 3.08, "gap_type": "indirect, but nearly direct", "valence_top_at": "near k = (0.11, 0, 0.13)", "conduction_bottom_at": "Γ", "least_direct_gap_eV": 3.1, "least_direct_gap_at": "Γ", "band_gap_with_spin_orbit_eV": 2.9, "least_direct_gap_with_spin_orbit_eV": 2.92}, "measured": ["The measured optical gap is 2.45 eV, at an unstated temperature, by diffuse reflectance, on a powder, taken here to be of the form with space group Cmcm (Shan et al., Solid State Sciences, 2009).", "A measured optical gap includes the effect of vibrations, which usually narrow it, by as much as 1 eV in the widest gaps. The exciton's binding lowers it too, and only some calculations include that. It can lie above a calculated one where the gap is indirect or forbidden, or where it is read from a Tauc plot, which depends on the kind of transition that is assumed."], "ground_state": {"method": "r²SCAN", "program": "dft", "energy_above_hull_meV_per_atom": 0, "band_gap_eV": 2.57, "band_gap_with_spin_orbit_eV": 2.38, "magnetic_order": "none"}, "notes_on_the_results": {"notes": ["At their nearest, the two edges' k-points lie 0.19 Å⁻¹ apart."]}, "run_times": {"this_property": ["HSE06 single point with band energies, 2 runs (10 atoms): 14 s (3×3×3 k-mesh, bands at 2 k-points) and 30 s (48 k-points, bands at 5 k-points) on 16 vCPUs.", "HSE06+SOC single point with band energies (10 atoms, 3×3×3 k-mesh, bands at 2 k-points): 94 s on 16 vCPUs (AMD EPYC).", "Together these used 37 vCPU-minutes."]}}